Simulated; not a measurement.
{"formula": "HgCdO2", "space_group": "C2/m", "property": "core-level binding energy in X-ray photoemission", "of": {"line": "Cd 3d5/2"}, "method": {"name": "HSE06 without the valence electrons' spin–orbit coupling, with a core electron taken out of one atom in a supercell of 60 atoms, and the valence electrons relaxed (ΔSCF)", "program": "dft", "known_error": "In our tests without moments, this calculation in HSE06 put 15 measured lines of elements past Ti too low by 0.4 to 2.8 eV, so only differences between one element's crystals should be set against measurements."}, "notes": ["The hole leaves the supercell charged. The DFT code adds 0.41 eV for its periodic images, with the electrons' permittivity of 4.6 to 6.3 that it gives in r²SCAN.", "Counted from the valence band's top, an energy tells as much of that top as of the atom's charge, and a spectrum that is counted from the Fermi level would lie higher.", "The energies are the calculation's own, with no measured line to set their scale. In the supercell, the DFT code's search for a lower state of the electrons was off. Satellites, vibrations and surfaces are left out.", "The remaining notes are on the crystal's structure and ground state.", "The gap of an oxide of Zn, Cd, In or tetravalent Sn in r²SCAN is often half the real one."], "values": {"binding_energy_from_the_valence_band_top_eV": 400.02, "counted_from": "the valence band's top"}, "structure": {"cell": {"a": 6.036, "b": 3.473, "c": 6.241, "beta": 99.71}, "sites": [["Hg", "2a", 0, 0, 0], ["Cd", "2d", 0, 0.5, 0.5], ["O", "4i", 0.1336, 0, 0.3123]], "relaxed_in": "r²SCAN", "starting_structure": "a calculated one from the Materials Project"}, "ground_state": {"method": "r²SCAN", "program": "dft", "energy_above_hull_meV_per_atom": 0, "magnetic_order": "none"}, "notes_on_the_results": {"notes": ["The same calculation in plain r²SCAN gives 402.99 eV. Part of that difference is the core's own, and alike in all of the element's crystals."]}, "run_times": {"this_property": ["HSE06 single point (4 atoms, 180 k-points): 11 s on 16 vCPUs (AMD EPYC).", "r²SCAN DFPT permittivity and Born charges with their ground state (4 atoms, 500 k-points, 500-point k-mesh for the density and further k-points of its own for the field's response): 35 s on 16 vCPUs (AMD EPYC).", "pydefect, image-charge correction: 2 s on 4 vCPUs (AMD EPYC).", "HSE06 ΔSCF core-level binding energy from a ground state and a spin-polarised core-hole run (60 atoms, 12 k-points): 41 min on 32 vCPUs (AMD EPYC).", "r²SCAN single point (4 atoms, 180 k-points): 5 s on 4 vCPUs (AMD EPYC).", "r²SCAN ΔSCF core-level binding energy from a ground state and a spin-polarised core-hole run (60 atoms, 12 k-points): 86 s on 16 vCPUs (AMD EPYC).", "Together these used 22 vCPU-hours."]}}